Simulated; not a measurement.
{"formula": "Co3V2O8", "space_group": "Cmc2_1", "property": "magnetic ground state among collinear orders", "method": {"name": "r²SCAN+U (U = 2.3 eV on Co and 1 eV on V)", "program": "dft", "known_error": "On oxides and halides with a U in our tests, it told rightly whether a magnet has a net moment or is an antiferromagnet in 158 of 184, missed measured ordered moments by 0.3 μB on average, and gave an order to 10 of 11 that really have none. Its competing phases and elements may have used one too. Put on one zero, their energies agreed within 0.13 meV per atom in nine of ten, but about one magnetic run in fifty ended in another state."}, "notes": ["The moments are spins alone, and a site's is that within a sphere whose radius is about 0.4 of its atom's shortest bond.", "A label such as Co1 counts that element's sites, in the structure's order.", "The crystal's structure is within 0.1 Å of space group Cmce.", "In our tests on oxides, the gap in r²SCAN with a U missed measured ones by 0.5 eV on average, and was about as often too wide as too narrow.", "With a U, an order of the d orbitals can distort a crystal far more than it really does."], "caution": "Some of these results are doubtful; see the notes after them.", "values": {"magnetic_order": "ferromagnetic", "kind_of_order_is_decided_in_this_method": true, "net_moment_μB_per_formula_unit": 9.0, "magnetisation_T": 0.73, "site_moments_μB": {"Co1": 2.59, "Co2": 2.58, "V2": 0.1, "V1": 0.11, "O2": 0.07, "O3": 0.07, "O4": 0.04, "O1": 0.04, "O5": 0.04, "O6": 0.04}, "list_of_orders": [{"order": "parallel spins", "energy_meV_per_magnetic_atom": 0}, {"order": "spins opposed in 1/4 of the Co1–Co2 pairs at 2.99 Å and half at 4.92 Å", "energy_meV_per_magnetic_atom": 1.5}, {"order": "spins opposed in none of the Co1–Co2 pairs at 2.99 Å and all at 4.92 Å", "energy_meV_per_magnetic_atom": 1.6}, {"order": "spins opposed in half of the Co1–Co2 pairs at 2.99 Å and all at 4.92 Å", "energy_meV_per_magnetic_atom": 1.7}, {"order": "spins opposed in all of the Co1–Co2 pairs at 2.99 Å and none at 4.92 Å", "energy_meV_per_magnetic_atom": 5.6}]}, "structure": {"cell": {"a": 6.023, "b": 11.518, "c": 8.294}, "sites": [["Co", "4a", 0, 0.2482, 0], ["Co", "8b", 0.2496, 0.3834, 0.2484], ["V", "4a", 0, 0.1273, 0.3815], ["V", "4a", 0, 0.3725, 0.6189], ["O", "4a", 0, 0.0003, 0.7745], ["O", "4a", 0, 0.2484, 0.247], ["O", "4a", 0, 0.2502, 0.7521], ["O", "4a", 0, 0.4983, 0.7294], ["O", "8b", 0.23, 0.3687, 0.4995], ["O", "8b", 0.2305, 0.1333, 0.5004]], "relaxed_in": "r²SCAN+U (U = 2.3 eV on Co and 1 eV on V)", "starting_structure": "a measured one from the Crystallography Open Database"}, "ground_state": {"method": "r²SCAN+U", "program": "dft", "energy_above_hull_meV_per_atom": 0}, "notes_on_the_results": {"notes": ["By their coarse meshes of k-points, the list's energies can be several meV off.", "The crystal's relaxation began in space group Cmce with 26 atoms in the primitive cell, and didn't keep that symmetry.", "This is the lowest state found from 22 collinear starts. The list's distances and energies, per Co, are from rougher runs with fewer k-points, on the structure relaxed from parallel spins. With the full k-points, and relaxed only where that promised a gain, the best other state lies 1.5 meV per Co higher. The list leaves out further states, from +1.8 up.", "The electrons with a U may settle in several states, and this is the lowest that a search found in this cell. The orbitals with a U have less symmetry than the starting structure, and the atoms were free to follow. A run that starts from free atoms' orbitals, with high parallel spins, ends instead in another insulating state. Before DFT's relaxation, which may have begun from a structure that a learned potential had relaxed, that lies 9 meV per atom above the lowest state that a search of the orbitals finds."]}}